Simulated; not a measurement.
{"title": "The residual resistivity of Al5W (space group P6_322) with vacancies on sites of W, 6.2 for each 100 of all its sites, which is 38% of its W sites", "composition, at.%": {"Al": 88.9, "W": 11.1}, "the perfect crystal": "Al5W (space group P6_322), P6_322 (182)", "series": ["The residual resistivity of Al5W (space group P6_322) with vacancies on sites of W", "The residual resistivity of Al5W (space group P6_322) with defects, about 6 for each 100 of all the crystal's sites", "The residual resistivity of aluminides with vacancies on sites of the other element, about 6 for each 100 of all the crystal's sites"], "method": "The Kubo–Greenwood formula, summed by our own script on the levels and velocities of plane-wave PAW DFT in VASP 6.6.1, in r²SCAN, PBEsol and LDA, all on structures that PBEsol relaxed at 400 eV on 2×2×2 k-points. Each method has one self-consistent run on each cell, on 8 other inequivalent k-points, at 400 eV, with a Gaussian smearing of 0.1 eV and the PBE PAW datasets Al and W. The runs have no spin, and no moments were tried. A periodic cell conducts perfectly by itself, so each one's conductivity, as a mean over directions, was summed with an added scattering rate η of 0.1 to 0.5 eV (a Lorentzian's half width), and fitted to 1/(ρ + aη) + cη. The result is the cells' mean ρ, and the extrapolation is our own. The atoms are at rest, so it leaves out phonons, as well as grain boundaries, surfaces, spin–orbit coupling and localisation beyond the cell.", "structures found by": "Three supercells of different shapes each had 160 Al and 32 W sites. In each, 12 random W atoms were taken out. Each cell was shaken and relaxed on the learned potential PET-MAD, and PBEsol then relaxed its atoms and its cell. The disorder is frozen in, and wasn't annealed. We didn't calculate whether the crystal would hold so much, or would hold it in this form, so a real film may instead have other defects, clusters or a second phase.", "our tests": "We compared about 680 of our results with about 3 defects for each 100 sites, in PBEsol, with the dilute limit by another method and program, which they needn't match exactly. In hosts with ample carriers, about 530 defects with no spin gave a median of 0.99 times that limit, with four fifths between 0.78 and 1.22 times, and all between 0.3 and 2.5. Another 70 weak scatterers, whose limit is under 5 µΩ·cm, gave 0.8 to 2.3 times, and 34 that were run with spin 0.2 to 1.9. In semimetals and other hosts with few carriers, 46 gave 0.1 to 3.3 times. That leaves out the cases that we call unresolved and ten whose guests lay in another place, and no larger amount was compared. The functionals share these errors, so their spread is no bound on them.", "lab check": "This method narrowly passed its lab check on crystals. r²SCAN (or PBEsol, for three with moments) was off by a factor of 1.32 on average, where our limit for passing is 1.35, against the measured residual resistivities of 21 crystals with 2 to 26% of vacancies or solutes. It gave 0.6 to 1.3 times the measured value, but 3.5 times for one nitride whose perfect crystal is unstable. It put in the right order all ten pairs that differ only in amount, and whose measured values differ by over 20%. None had interstitials or exchanged atoms, and none was of NiAl, TiN, Ru, Mo, Rh or Ir.", "results": {"r²SCAN": {"the residual resistivity, in µΩ·cm": 130, "the same from each cell alone, µΩ·cm": [127, 139, 124], "the same from η of 0.2 to 0.6 eV, µΩ·cm": 131, "the same for the perfect crystal, which should give zero, µΩ·cm": 1.3, "states at the Fermi level, per eV and atom": 0.33, "the perfect crystal's states there": 0.16}, "PBEsol": {"the residual resistivity, in µΩ·cm": 127, "the same from each cell alone, µΩ·cm": [125, 135, 121], "the same from η of 0.2 to 0.6 eV, µΩ·cm": 127, "the same for the perfect crystal, which should give zero, µΩ·cm": 1.6, "states at the Fermi level, per eV and atom": 0.35, "the perfect crystal's states there": 0.17}, "LDA": {"the residual resistivity, in µΩ·cm": 127, "the same from each cell alone, µΩ·cm": [124, 135, 121], "the same from η of 0.2 to 0.6 eV, µΩ·cm": 127, "the same for the perfect crystal, which should give zero, µΩ·cm": 1.6, "states at the Fermi level, per eV and atom": 0.35, "the perfect crystal's states there": 0.17}}, "the methods' range, as % of their mean": 2, "the resistivity over the number of defects for each 100 of all the sites, µΩ·cm": {"r²SCAN": 21, "PBEsol": 20, "LDA": 20}, "each element's rough share of the states at the Fermi level within the atoms' spheres, in r²SCAN, %": {"Al": 48, "W": 52}, "the relaxed cells, in PBEsol": {"density, g/cm³": 4.53, "the perfect crystal's density, g/cm³": 5.83, "swelling over the perfect crystal with as many sites, % by volume (unsure by 0.5 points or more)": 0.9, "the largest principal strain of any cell against the perfect crystal, at equal volumes, % (unsure by up to 2 points)": 1.2, "rms move of the atoms from their sites, Å": 0.06, "shortest and typical distance from an atom of the first element to the nearest of the second, Å": {"W–W": [4.8, 4.84], "W–Al": [2.69, 2.73], "Al–Al": [2.68, 2.72]}}, "the first cell": {"vectors, Å": [[4.869, -8.409, -8.917], [4.859, -8.422, 8.923], [-14.635, -8.44, 0.014]], "atoms, Å": [["Al", -7.32, -12.59, -2.21], ["Al", -7.32, -12.64, -6.68], ["Al", -7.34, -9.83, -2.21], ["Al", -4.92, -11.29, -6.64], ["Al", -1.65, -19.66, 0.01], ["Al", -8.14, -11.2, -4.46], ["Al", -5.68, -12.73, -4.41], ["Al", 0.76, -21.01, 0.04], ["Al", -4.06, -18.31, 0.03], ["Al", -5.67, -9.87, -4.45], ["Al", -4.91, -16.85, 6.7], ["Al", -4.88, -16.91, 2.25], ["Al", -4.9, -14.04, 6.65], ["Al", -2.45, -15.47, 2.23], ["Al", -4.12, -15.39, 0.03], ["Al", -5.74, -15.42, 4.46], ["Al", -3.28, -16.82, 4.45], ["Al", -1.69, -16.84, 0.0], ["Al", -6.52, -14.06, 0.03], ["Al", -3.33, -14.1, 4.44], ["Al", -7.33, -12.65, 6.69], ["Al", -7.35, -12.61, 2.26], ["Al", -2.45, -18.26, -2.2], ["Al", -4.9, -11.2, 2.27], ["Al", -6.49, -11.22, 0.06], ["Al", -8.16, -11.21, 4.48], ["Al", -5.63, -12.66, 4.45], ["Al", -4.14, -12.65, 0.07], ["Al", -8.98, -9.87, 0.03], ["Al", -5.7, -9.87, 4.5], ["Al", -4.85, -16.88, -2.19], ["Al", -9.7, -8.39, 2.23], ["Al", -4.85, -14.04, -2.19], ["Al", -7.35, -7.02, 2.21], ["Al", -8.92, -6.96, -0.03], ["Al", -5.77, -15.47, -4.43], ["Al", -3.22, -16.84, -4.43], ["Al", -6.52, -8.39, 0.02], ["Al", -1.64, -22.46, -0.01], ["Al", -3.26, -14.11, -4.48], ["Al", -4.89, -8.44, -2.22], ["Al", -0.07, -16.84, 2.24], ["Al", -4.87, -5.7, -2.19], ["Al", 2.4, -15.43, 2.22], ["Al", 0.84, -15.45, 0.03], ["Al", -0.87, -15.42, 4.47], ["Al", -3.23, -8.42, -4.48], ["Al", 3.24, -16.85, 0.0], ["Al", -1.67, -14.02, 0.02], ["Al", 1.6, -14.06, 4.47], ["Al", -2.5, -12.67, 6.7], ["Al", -2.4, -12.61, 2.27], ["Al", 2.37, -18.22, -2.2], ["Al", -0.07, -11.26, 2.26], ["Al", -1.6, -11.16, -0.04], ["Al", -3.24, -11.24, 4.48], ["Al", -0.72, -12.63, 4.54], ["Al", 0.69, -12.6, 0.01], ["Al", -4.06, -9.87, 0.0], ["Al", -0.82, -9.88, 4.5], ["Al", -0.02, -16.84, -2.21], ["Al", -4.9, -8.48, 2.24], ["Al", -0.04, -14.08, -2.23], ["Al", -2.43, -7.03, 2.23], ["Al", -4.03, -7.01, 0.04], ["Al", -0.85, -15.37, -4.48], ["Al", -3.27, -8.37, 4.44], ["Al", -1.66, -8.48, -0.02], ["Al", -6.45, -5.63, -0.01], ["Al", 1.51, -14.01, -4.48], ["Al", -2.51, -12.66, -2.2], ["Al", -2.48, -12.63, -6.67], ["Al", -2.51, -9.81, -2.25], ["Al", 0.01, -11.22, -6.68], ["Al", 3.25, -19.67, 0.02], ["Al", -3.27, -11.2, -4.42], ["Al", -0.83, -12.58, -4.43], ["Al", -4.11, -4.25, 0.01], ["Al", 0.83, -18.29, 0.06], ["Al", -0.85, -9.88, -4.43], ["Al", 0.0, -8.44, -2.22], ["Al", 0.0, -8.43, -6.67], ["Al", -0.05, -5.63, -2.24], ["Al", 2.49, -7.02, -6.66], ["Al", 5.74, -15.36, 0.05], ["Al", -0.85, -7.0, -4.47], ["Al", 1.66, -8.4, -4.46], ["Al", 8.08, -16.88, -0.04], ["Al", 3.33, -14.07, -0.01], ["Al", 1.54, -5.59, -4.45], ["Al", 2.39, -12.66, 6.68], ["Al", 2.4, -12.67, 2.2], ["Al", 2.39, -9.77, 6.66], ["Al", 4.92, -11.18, 2.21], ["Al", 3.26, -11.27, -0.01], ["Al", 1.64, -11.18, 4.47], ["Al", 4.04, -12.59, 4.39], ["Al", 5.68, -12.58, -0.04], ["Al", 0.85, -9.83, 0.03], ["Al", 4.04, -9.82, 4.45], ["Al", 4.85, -16.76, -2.21], ["Al", -0.07, -8.4, 2.25], ["Al", 4.86, -14.04, -2.2], ["Al", 2.43, -6.96, 2.24], ["Al", 0.88, -7.02, 0.03], ["Al", -0.88, -6.94, 4.47], ["Al", 1.61, -8.41, 4.45], ["Al", 3.25, -8.54, 0.07], ["Al", -1.61, -5.64, 0.02], ["Al", 1.56, -5.59, 4.5], ["Al", 2.4, -12.65, -2.22], ["Al", -2.41, -4.18, 2.21], ["Al", 2.46, -9.85, -2.22], ["Al", -0.08, -2.84, 2.17], ["Al", -1.66, -2.76, -0.09], ["Al", 1.65, -11.21, -4.48], ["Al", 4.13, -12.57, -4.43], ["Al", 0.77, -4.23, -0.01], ["Al", 5.62, -18.29, -0.01], ["Al", 4.04, -9.81, -4.52], ["Al", 2.45, -4.25, -2.22], ["Al", -7.3, -21.04, 2.23], ["Al", -12.14, -9.84, -2.18], ["Al", -4.89, -19.67, 2.24], ["Al", -6.53, -19.59, 0.01], ["Al", 6.45, -11.23, 4.47], ["Al", -10.55, -12.67, -4.45], ["Al", -4.11, -21.08, 0.01], ["Al", -8.9, -18.22, 0.03], ["Al", -5.72, -18.31, 4.49], ["Al", -9.78, -16.82, 6.7], ["Al", -9.71, -16.82, 2.28], ["Al", -9.76, -14.05, 6.7], ["Al", -7.37, -15.47, 2.24], ["Al", -8.93, -15.4, 0.0], ["Al", 3.99, -6.98, 4.44], ["Al", -8.11, -16.91, 4.52], ["Al", -6.56, -16.78, 0.04], ["Al", 3.28, -5.71, -0.01], ["Al", -8.12, -14.1, 4.46], ["Al", -7.29, -21.05, -2.23], ["Al", 2.44, -4.24, 2.2], ["Al", -7.3, -18.24, -2.23], ["Al", -9.73, -11.25, 2.23], ["Al", -11.41, -11.19, 0.03], ["Al", 6.46, -11.18, -4.52], ["Al", -10.55, -12.59, 4.44], ["Al", -8.98, -12.67, 0.0], ["Al", 0.8, -1.47, -0.03], ["Al", -5.74, -18.24, -4.46], ["Al", 4.84, -8.41, -2.22], ["Al", 4.85, -8.4, -6.72], ["Al", -9.75, -14.03, -2.21], ["Al", -7.33, -15.39, -6.66], ["Al", -4.05, -23.88, 0.04], ["Al", -10.6, -15.37, -4.41], ["Al", -8.14, -16.9, -4.47], ["Al", -11.43, -8.43, 0.05], ["Al", 8.11, -14.07, 0.02], ["Al", -8.15, -14.09, -4.44], ["W", -2.44, -18.27, 2.25], ["W", -4.91, -11.24, -2.2], ["W", -7.32, -7.04, -2.23], ["W", -7.33, -9.8, 2.26], ["W", -0.04, -19.64, -2.21], ["W", -4.9, -14.06, -6.7], ["W", -2.45, -15.47, -2.21], ["W", -0.04, -14.08, 2.25], ["W", -2.44, -7.04, -2.21], ["W", -2.49, -9.82, 2.24], ["W", 2.42, -15.41, -2.24], ["W", -0.01, -5.63, 2.26], ["W", 7.3, -15.39, -2.22], ["W", 2.41, -9.79, -6.75], ["W", -7.28, -18.25, 2.28], ["W", -9.75, -11.27, -2.23], ["W", -9.75, -14.05, 2.26], ["W", -7.35, -15.46, 6.71], ["W", -4.87, -19.66, -2.2], ["W", -4.9, -22.44, 2.22]]}, "run_times": ["relaxations with the learned potential PET-MAD, and not DFT, 4 runs (180 to 192 atoms): 21 to 31 s each on 4 vCPUs (Intel Xeon).", "PBEsol relaxation, in VASP, 4 runs (180 to 192 atoms): 365 to 459 s each on 32 vCPUs (AMD EPYC, Intel Xeon).", "r²SCAN single point with optical matrix elements, in VASP, 6 runs (180 to 192 atoms): 723 to 1,509 s each on 32 vCPUs (AMD EPYC).", "PBEsol single point with optical matrix elements, in VASP, 6 runs (180 to 192 atoms): 607 to 810 s each on 32 vCPUs (AMD EPYC, Intel Xeon).", "LDA single point with optical matrix elements, in VASP, 6 runs (180 to 192 atoms): 527 to 754 s each on 32 vCPUs (AMD EPYC, Intel Xeon)."]}